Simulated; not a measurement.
{"formula": "Sr4Ir0.5Pd0.5O6", "space_group": "R-3c", "property": "random alloy", "of": {"alloy": "Sr4Ir1-xPdxO6", "x": 0.5}, "method": {"name": "r²SCAN on a special quasirandom cell of 88 atoms, at 0 K and without the entropy of mixing; the gap is HSE06's without spin–orbit coupling, from that cell's highest filled level to its lowest empty one", "program": "The DFT code, and icet 4.0 for the arrangement", "known_error": "In our one test on a magnet of a 4d or 5d metal HSE06's gap was about 2 eV wider than the measured one, and in 44 magnetic insulators of 3d metals it missed by 0.7 eV on average."}, "notes": ["The gap is that of one small arrangement, whose outermost levels may lie on a few atoms, so it can differ in a larger cell.", "In our tests two codes' mixing energies differed by up to 1.3 meV per atom, which here would be 0.06 eV in the interaction parameter.", "Without a U, r²SCAN's gap in a compound with moments on an open d shell can be several times too narrow, or missing.", "HSE06 can hold up the moments of an open d shell, and open a false gap in a compound that is really a metal, or make a real gap far too wide.", "r²SCAN can choose the wrong magnetic order for an end member, or give one to a crystal that really has none.", "Spin–orbit coupling is left out, though it is strong on Ir, and can change or remove the moments, and with them the order and any gap.", "The cell holds only 4 Ir atoms, so it is a rough stand-in for a random alloy.", "The distances are means over each shared site's 6 nearest atoms."], "structure": {"cell": {"a": 9.743, "c": 11.875}, "sites": [["Sr", "6a", 0, 0, 0.25], ["Sr", "18e", 0.3677, 0, 0.25], [{"Ir": 0.5, "Pd": 0.5}, "6b", 0, 0, 0], ["O", "36f", 0.027, 0.1847, 0.4006]], "relaxed_in": "r²SCAN", "starting_structure": "one between the relaxed Sr4IrO6 and Sr4PdO6, both begun in the structure of Sr4IrO6, which is a measured one from the Crystallography Open Database"}, "values": {"band_gap_eV": 1.52, "mixing_energy_meV_per_atom": 0.4, "interaction_parameter_eV_per_shared_site": 0.016, "formation_energy_eV_per_atom": -2.471, "net_spin_moment_μB_per_atom": 0.05, "mean_sizes_of_spin_moments_in_atomic_spheres_μB": {"Ir": 0.47}, "density_g_per_cm3": 6.08, "volume_Å3_per_atom": 14.79, "volume_above_vegards_law_percent": 0.0, "mean_nearest_neighbour_distances_Å": {"Ir–O": 2.06, "Pd–O": 2.06}}, "ground_state": {"method": "r²SCAN", "program": "dft", "energy_above_hull_meV_per_atom": 11}, "notes_on_the_results": {"notes": ["Among measured and predicted phases the hull is of Sr3IrO6 (P1), SrO (Fm-3m) and Sr2PdO3 (Immm), and lies 11 meV per atom below the end members in this structure, from which the mixing energy is taken.", "The cell's spins were started in the ferromagnetic order that was found for Sr4IrO6. No other start was tried, so a lower state may exist, and a real alloy's spins may be disordered. The mixing energy is taken from each end member's own lowest state, which for Sr4PdO6 has no moments.", "The structure is the supercell's average, in Sr4IrO6's symmetry, and the atoms lie up to 0.03 Å from its sites. A learned potential took the relaxation's first steps, and DFT finished it.", "The formation energy is relative to fcc Sr (ferromagnetic in r²SCAN, unlike the real metal; the moments lower that metal by about 8 meV per Sr atom), fcc Ir, fcc Pd (ferromagnetic in r²SCAN, unlike the real metal; the moments lower that metal by about 10 meV per Pd atom) and O₂ molecules."]}, "run_times": {"this_property": ["The learned potential PET-MAD, first guess at the structure, which DFT may not use, 2 runs (22 atoms): 10 to 13 s each on 4 vCPUs (Intel Xeon).", "r²SCAN single point, 3 runs (22 atoms): from 12 s (108 k-points, light settings) to 17 s (32 k-points, spin-polarised) on 4 vCPUs (AMD EPYC), summing to 41 s.", "r²SCAN single point, 25 runs (spin-polarised): from 5 s (22 atoms, 100 k-points, light settings) to 91 s (88 atoms, 32 k-points, light settings) on 16 vCPUs, summing to 12 min.", "r²SCAN relaxation, 7 runs (spin-polarised): from 15 s (22 atoms, 128 k-points, 5 steps) to 2.8 min (88 atoms, 24 k-points, 6 steps) on 16 vCPUs (AMD EPYC), summing to 7.5 min.", "r²SCAN single point with band energies, 3 runs (22 atoms, 128 k-points, spin-polarised): from 22 s (bands at 22 k-points) to 40 s (bands at 131 k-points) on 16 vCPUs (AMD EPYC), summing to 87 s.", "r²SCAN single point with band energies (22 atoms, 36 k-points, bands at 18 k-points, spin-polarised): 35 s on 4 vCPUs (Intel Xeon 6975P-C).", "r²SCAN+SOC single point with band energies, 2 runs (22 atoms, 36 k-points): 2.0 min (bands at 18 k-points) and 8.5 min (with a search for the band edges over many further k-points) on 16 vCPUs (AMD EPYC).", "r²SCAN single point, 2 runs (22 atoms): 37 s (32 k-points, spin-polarised) and 43 s (128 k-points) on 4 vCPUs (Intel Xeon).", "r²SCAN single point (88 atoms, 48 k-points, spin-polarised): 8.2 min on 16 vCPUs (Intel Xeon).", "r²SCAN relaxation (22 atoms, 32 k-points, 5 steps): 17 s on 4 vCPUs (Intel Xeon).", "r²SCAN relaxation (88 atoms, 3×3×3 k-mesh, spin-polarised, 7 steps): 18 min on 16 vCPUs (Intel Xeon).", "r²SCAN single point with band energies, 3 runs: from 10 s (22 atoms, 32 k-points, bands at 42 k-points) to 32 min (88 atoms, 48 k-points, bands at 81 k-points, spin-polarised) on 16 vCPUs (Intel Xeon), summing to 46 min.", "r²SCAN single point with band energies, 2 runs (22 atoms, 32 k-points): 13 s (bands at 4 k-points) and 15 s (bands at 6 k-points) on 4 vCPUs (Intel Xeon).", "The learned potential PET-OMat, relaxations of the shaken end members, with the choice of their supercell (88 atoms): 38 s on 4 vCPUs (AMD EPYC).", "icet and the learned potential PET-OMat, search for a special quasirandom structure, and its relaxation to start DFT from (88 atoms): 36 s on 4 vCPUs (AMD EPYC).", "HSE06 single point with band energies (88 atoms, 8 k-points, bands at 1 k-point, spin-polarised): 3.5 min on 32 vCPUs (AMD EPYC).", "Together these used 30 vCPU-hours.", "Of these, the runs added for a random alloy's supercell (methods run: a learned potential, r²SCAN, HSE06) used 27 vCPU-hours.", "A calculation may also rest on runs that weren't added for it.", "Its runs, timed or not, include those on its pure end members."]}}